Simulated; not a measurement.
{"formula": "MgCO3", "space_group": "R-3c", "property": "the elastic constants, and the bulk, shear and Young's moduli, in a hybrid", "method": {"name": "small strains in a hybrid, starting from the crystal as relaxed in HSEsol", "program": "dft", "run_in": "HSEsol", "as_run": ["The DFT code strained the relaxed crystal in HSEsol. Its stresses are corrected for a coarse k-mesh by runs of r²SCAN."], "by_quantity": ["bulk modulus: HSEsol, Hill's mean"], "in_general": "The crystal is strained slightly along each independent direction, in the hybrid that relaxed it and its own magnetic order. Each cell's atoms are relaxed on a coarse k-mesh, and r²SCAN's change of stress on a fine one corrects for that, except in a magnetic or correlated insulator, or where a strain nearly closes r²SCAN's gap. The moduli are Hill's means at 0 K. The DFT code relaxes the crystal and each strained cell's atoms, and gives the stresses. Our own scripts combine them and fit the constants."}, "notes": ["The DFT code strained the relaxed crystal in HSEsol. Its stresses are corrected for a coarse k-mesh by runs of r²SCAN."], "structure": {"cell": {"a": 4.607, "c": 14.846}, "sites": [["Mg", "6b", 0, 0, 0], ["C", "6a", 0, 0, 0.25], ["O", "18e", 0.2767, 0, 0.25]], "relaxed_in": "HSEsol", "starting_structure": "a measured one from the Crystallography Open Database"}, "values": {"bulk_modulus_in_GPa": 120, "shear_modulus_in_GPa": 72, "Young's_modulus_in_GPa": 180}, "notes_on_the_results": {"notes": ["Elastic constants in GPa (atoms relaxed under strains of about 1%, x along a and y in the plane of a and b): C₁₁ = 273, C₁₂ = 79.7, C₁₃ = 62.7, C₃₃ = 160, C₄₄ = 59.9, C₁₄ = 21.8.", "A polycrystal, by Hill's mean: bulk modulus 120 GPa, shear modulus 72.0 GPa, Young's modulus 180 GPa, Poisson's ratio 0.25.", "Held at the hybrid's lattice and not its own, and with its atoms relaxed, r²SCAN gives a bulk modulus of 129 GPa and a shear modulus of 75.5 GPa."]}, "run_times": {"this_calculation": ["r²SCAN relaxation in a fixed cell for the elastic constants (10 atoms, 200 k-points, 4 steps): 9 s on 4 vCPUs (AMD EPYC).", "r²SCAN relaxation in a fixed cell for the elastic constants, 4 runs (10 atoms, 200 k-points): from 5 s (4 steps) to 12 s (5 steps) on 16 vCPUs (AMD EPYC), summing to 31 s.", "HSEsol relaxation in a fixed cell for the elastic constants, 4 runs (10 atoms, 50 k-points, 4 steps): 24 to 29 s each on 16 vCPUs (AMD EPYC), summing to 1.8 min.", "r²SCAN single point for the elastic constants, 8 runs (10 atoms): from 2 s (50 k-points) to 4 s (200 k-points) on 4 vCPUs (AMD EPYC), summing to 26 s.", "Together these used 39 vCPU-minutes."]}}